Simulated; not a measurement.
{"title": "The residual resistivity of Ta2Si (CuAl2 type) with Ta on sites of Si, 6.2 for each 100 of all its sites, which is 19% of its Si sites", "composition, at.%": {"Ta": 72.9, "Si": 27.1}, "the perfect crystal": "Ta2Si (CuAl2 type), I4/mcm (140)", "series": ["The residual resistivity of Ta2Si (CuAl2 type) with Ta on sites of Si", "The residual resistivity of Ta2Si (CuAl2 type) with defects, about 6 for each 100 of all the crystal's sites", "The residual resistivity of silicides with the other element on sites of Si, about 6 for each 100 of all the crystal's sites"], "method": "The Kubo–Greenwood formula, summed by our own script on the levels and velocities of plane-wave PAW DFT in VASP 6.6.1, in r²SCAN, PBEsol and LDA, all on structures that PBEsol relaxed at 400 eV on 2×2×2 k-points. Each method has one self-consistent run on each cell, on 8 other inequivalent k-points, at 400 eV, with a Gaussian smearing of 0.1 eV and the PBE PAW datasets Si and Ta. The runs have no spin, and no moments were tried. A periodic cell conducts perfectly by itself, so each one's conductivity, as a mean over directions, was summed with an added scattering rate η of 0.1 to 0.5 eV (a Lorentzian's half width), and fitted to 1/(ρ + aη) + cη. The result is the cells' mean ρ, and the extrapolation is our own. The atoms are at rest, so it leaves out phonons, as well as grain boundaries, surfaces, spin–orbit coupling and localisation beyond the cell.", "structures found by": "Three supercells of different shapes each had 140 Ta and 70 Si sites. In each, 13 random Si atoms were replaced by Ta. Each cell was shaken and relaxed on the learned potential PET-MAD, and PBEsol then relaxed its atoms and its cell. The disorder is frozen in, and wasn't annealed. We didn't calculate whether the crystal would hold so much, or would hold it in this form, so a real film may instead have other defects, clusters or a second phase.", "our tests": "We compared about 680 of our results with about 3 defects for each 100 sites, in PBEsol, with the dilute limit by another method and program, which they needn't match exactly. In hosts with ample carriers, about 530 defects with no spin gave a median of 0.99 times that limit, with four fifths between 0.78 and 1.22 times, and all between 0.3 and 2.5. Another 70 weak scatterers, whose limit is under 5 µΩ·cm, gave 0.8 to 2.3 times, and 34 that were run with spin 0.2 to 1.9. In semimetals and other hosts with few carriers, 46 gave 0.1 to 3.3 times. That leaves out the cases that we call unresolved and ten whose guests lay in another place, and no larger amount was compared. The functionals share these errors, so their spread is no bound on them.", "lab check": "This method narrowly passed its lab check on crystals. r²SCAN (or PBEsol, for three with moments) was off by a factor of 1.32 on average, where our limit for passing is 1.35, against the measured residual resistivities of 21 crystals with 2 to 26% of vacancies or solutes. It gave 0.6 to 1.3 times the measured value, but 3.5 times for one nitride whose perfect crystal is unstable. It put in the right order all ten pairs that differ only in amount, and whose measured values differ by over 20%. None had interstitials or exchanged atoms, and none was of NiAl, TiN, Ru, Mo, Rh or Ir.", "doubts": ["Spin–orbit coupling, which these values lack, raised the resistivity of a lone defect of their sort by 28% in our other runs.", "Some of these results are doubtful; see the notes after them."], "results": {"r²SCAN": {"the residual resistivity, in µΩ·cm": 135, "the same from each cell alone, µΩ·cm": [129, 137, 138], "the same from η of 0.2 to 0.6 eV, µΩ·cm": 135, "the same for the perfect crystal, which should give zero, µΩ·cm": 12.1, "states at the Fermi level, per eV and atom": 0.63}, "PBEsol": {"the residual resistivity, in µΩ·cm": 129, "the same from each cell alone, µΩ·cm": [122, 132, 132], "the same from η of 0.2 to 0.6 eV, µΩ·cm": 130, "the same for the perfect crystal, which should give zero, µΩ·cm": 15.1, "states at the Fermi level, per eV and atom": 0.68, "the perfect crystal's states there": 0.51}, "LDA": {"the residual resistivity, in µΩ·cm": 127, "the same from each cell alone, µΩ·cm": [121, 130, 130], "the same from η of 0.2 to 0.6 eV, µΩ·cm": 128, "the same for the perfect crystal, which should give zero, µΩ·cm": 15.4, "states at the Fermi level, per eV and atom": 0.69, "the perfect crystal's states there": 0.52}}, "the methods' range, as % of their mean": 6, "the resistivity over the number of defects for each 100 of all the sites, µΩ·cm": {"r²SCAN": 22, "PBEsol": 21, "LDA": 21}, "the relaxed cells, in PBEsol": {"density, g/cm³": 14.2, "the perfect crystal's density, g/cm³": 13.7, "swelling over the perfect crystal with as many sites, % by volume (unsure by 0.5 points or more)": 3.4, "the largest principal strain of any cell against the perfect crystal, at equal volumes, % (unsure by up to 2 points)": 1.4, "rms move of the atoms from their sites, Å": 0.16, "shortest and typical distance from an atom of the first element to the nearest of the second, Å": {"Si–Si": [2.47, 2.52], "Si–Ta": [2.5, 2.6], "Ta–Ta": [2.51, 2.75]}}, "the first cell": {"vectors, Å": [[-3.102, -3.096, -12.779], [-3.1, -15.481, 2.556], [-15.47, 3.089, 2.547]], "atoms, Å": [["Si", -12.37, -0.01, -6.34], ["Si", -9.3, -15.49, -3.82], ["Si", -9.29, -15.5, -6.35], ["Si", -6.21, -12.39, -6.35], ["Si", -18.58, -12.4, -1.21], ["Si", -15.46, -9.27, -6.44], ["Si", -12.38, -6.18, -6.4], ["Si", -12.38, -6.15, -8.89], ["Si", -12.35, -12.38, -1.31], ["Si", -12.36, -12.37, -3.83], ["Si", -9.29, -9.32, -3.87], ["Si", -9.27, -9.29, -6.37], ["Si", -6.18, -6.21, -6.39], ["Si", -6.18, -6.19, -8.9], ["Si", -6.19, -0.01, -1.33], ["Si", -9.3, -15.49, -1.31], ["Si", -6.21, -12.39, -1.27], ["Si", -6.19, -12.38, -3.81], ["Si", -18.54, -6.19, -3.89], ["Si", -15.44, -3.09, -3.87], ["Si", -15.5, -3.07, -6.39], ["Si", -18.59, -12.4, 3.81], ["Si", -18.58, -12.41, 1.28], ["Si", -15.47, -9.32, 1.25], ["Si", -15.51, -9.34, -1.26], ["Si", -12.39, -6.2, -3.9], ["Si", -9.28, -3.11, -3.86], ["Si", -9.27, -3.11, -6.37], ["Si", -12.37, -12.4, 3.83], ["Si", -9.22, -9.3, 1.3], ["Si", -9.25, -9.29, -1.36], ["Si", -6.23, -6.18, -1.32], ["Si", -6.2, -6.23, -3.87], ["Si", -3.1, -3.11, -3.85], ["Si", -3.11, -3.09, -6.35], ["Si", -9.3, -15.48, -8.96], ["Si", -6.22, -12.38, 1.25], ["Si", -3.1, -9.27, 1.23], ["Si", -3.1, -9.27, -1.27], ["Si", -15.5, -3.05, 1.3], ["Si", -15.48, -3.11, -1.32], ["Si", -12.37, -0.04, -1.27], ["Si", -12.37, -0.04, -3.82], ["Si", -18.59, -12.4, -6.41], ["Si", -15.45, -9.27, -8.93], ["Si", -9.26, -3.06, 1.28], ["Si", -9.31, -3.1, -1.34], ["Si", -12.38, -12.42, -6.39], ["Si", -12.34, -12.41, -8.9], ["Si", -9.3, -9.28, -8.9], ["Si", -6.21, -6.19, -11.45], ["Si", -18.59, -6.18, -6.42], ["Si", -18.59, -6.14, -8.94], ["Si", -15.48, -3.12, -8.97], ["Si", -12.38, -0.06, 1.25], ["Si", -9.27, -3.1, -8.9], ["Si", -3.12, -3.1, -11.53], ["Ta", -13.32, -14.51, -7.68], ["Ta", -10.25, -1.01, -7.58], ["Ta", -14.42, -13.41, -5.03], ["Ta", -14.45, -11.38, -7.67], ["Ta", -15.52, -15.49, -6.38], ["Ta", -7.26, -14.47, -7.61], ["Ta", -7.23, -16.47, -5.05], ["Ta", -8.31, -13.37, -5.06], ["Ta", -8.33, -11.39, -7.59], ["Ta", -19.55, -8.25, -7.78], ["Ta", -19.6, -10.31, -5.08], ["Ta", -5.2, -10.24, -7.62], ["Ta", -5.22, -8.29, -10.19], ["Ta", -6.18, -12.36, -8.95], ["Ta", -16.4, -11.45, -5.29], ["Ta", -16.46, -13.41, -2.44], ["Ta", -17.67, -10.26, -2.37], ["Ta", -17.62, -8.27, -5.23], ["Ta", -18.55, -12.37, -3.83], ["Ta", -13.34, -8.27, -7.67], ["Ta", -13.33, -10.28, -5.18], ["Ta", -14.49, -7.17, -5.21], ["Ta", -14.47, -5.17, -7.67], ["Ta", -15.54, -9.36, -3.86], ["Ta", -10.33, -5.23, -10.16], ["Ta", -10.28, -7.19, -7.62], ["Ta", -11.37, -4.07, -7.63], ["Ta", -11.36, -2.1, -10.18], ["Ta", -10.28, -11.4, -5.12], ["Ta", -10.27, -13.39, -2.59], ["Ta", -11.37, -10.28, -2.6], ["Ta", -11.37, -8.29, -5.15], ["Ta", -7.2, -8.29, -7.64], ["Ta", -7.19, -10.29, -5.07], ["Ta", -8.29, -7.2, -5.12], ["Ta", -8.28, -5.21, -7.62], ["Ta", -4.1, -5.19, -10.22], ["Ta", -4.09, -7.17, -7.7], ["Ta", -5.21, -4.1, -7.63], ["Ta", -5.23, -2.1, -10.26], ["Ta", -7.22, -14.47, -2.55], ["Ta", -4.09, -0.97, -2.63], ["Ta", -8.31, -13.39, -0.03], ["Ta", -8.29, -11.39, -2.57], ["Ta", -4.14, -11.35, -5.14], ["Ta", -4.13, -13.41, -2.51], ["Ta", -5.21, -10.29, -2.53], ["Ta", -5.2, -8.31, -5.17], ["Ta", -16.47, -5.18, -5.17], ["Ta", -16.48, -7.24, -2.6], ["Ta", -17.57, -4.03, -2.68], ["Ta", -17.57, -2.13, -5.05], ["Ta", -3.01, -9.25, -3.85], ["Ta", -13.39, -2.15, -7.62], ["Ta", -13.38, -4.09, -5.16], ["Ta", -14.45, -1.02, -5.09], ["Ta", -17.58, -14.5, -5.04], ["Ta", -16.46, -11.46, 0.04], ["Ta", -13.39, 2.05, 0.0], ["Ta", -17.62, -10.3, 2.48], ["Ta", -17.62, -8.35, 0.06], ["Ta", -13.43, -8.32, -2.65], ["Ta", -13.4, -10.28, -0.1], ["Ta", -14.59, -7.2, -0.02], ["Ta", -14.51, -5.18, -2.64], ["Ta", -10.28, -5.2, -5.15], ["Ta", -10.23, -7.2, -2.67], ["Ta", -11.39, -4.08, -2.63], ["Ta", -11.37, -2.13, -5.09], ["Ta", -12.37, -6.28, -1.34], ["Ta", -7.18, -2.1, -7.62], ["Ta", -7.19, -4.13, -5.12], ["Ta", -8.28, -1.02, -5.11], ["Ta", -11.38, -14.47, -5.09], ["Ta", -10.21, -11.36, -0.08], ["Ta", -10.27, -13.41, 2.52], ["Ta", -11.31, -10.21, 2.59], ["Ta", -11.3, -8.44, 0.0], ["Ta", -12.34, -12.34, 1.28], ["Ta", -7.17, -8.3, -2.62], ["Ta", -7.19, -10.3, -0.03], ["Ta", -8.32, -7.25, -0.06], ["Ta", -8.31, -5.19, -2.61], ["Ta", -4.11, -5.21, -5.12], ["Ta", -4.14, -7.18, -2.55], ["Ta", -5.26, -4.09, -2.67], ["Ta", -5.22, -2.11, -5.11], ["Ta", -16.42, 0.97, -4.96], ["Ta", -16.45, -1.0, -2.56], ["Ta", -5.22, -16.46, -2.5], ["Ta", -5.24, -14.51, -5.02], ["Ta", -4.11, -11.38, 0.0], ["Ta", -7.22, -16.48, -10.26], ["Ta", -8.33, -13.39, -10.27], ["Ta", -5.23, -8.32, -0.06], ["Ta", -16.42, -5.13, 0.07], ["Ta", -16.45, -7.17, 2.48], ["Ta", -2.13, -7.13, 0.0], ["Ta", -2.08, -5.23, -2.62], ["Ta", -13.38, -2.11, -2.54], ["Ta", -13.4, -4.02, -0.01], ["Ta", -14.49, -1.02, -0.02], ["Ta", -14.47, 0.96, -2.52], ["Ta", -13.34, -14.5, -2.54], ["Ta", -10.29, -1.01, -2.57], ["Ta", -14.46, -13.44, -0.03], ["Ta", -14.46, -11.45, -2.56], ["Ta", -13.41, -8.28, 2.57], ["Ta", -16.45, -13.38, -7.66], ["Ta", -17.58, -10.23, -7.65], ["Ta", -14.48, -5.13, 2.6], ["Ta", -15.46, -9.33, 3.82], ["Ta", -10.19, -5.14, 0.0], ["Ta", -10.16, -7.21, 2.63], ["Ta", -11.36, -4.04, 2.6], ["Ta", -11.36, -2.14, -0.01], ["Ta", -12.34, -6.25, 1.29], ["Ta", -7.21, -2.1, -2.59], ["Ta", -7.21, -4.03, -0.1], ["Ta", -8.33, -1.01, -0.09], ["Ta", -11.39, -14.51, -0.09], ["Ta", -10.26, -11.42, -10.14], ["Ta", -10.27, -13.4, -7.64], ["Ta", -11.38, -10.3, -7.62], ["Ta", -11.43, -8.21, -10.16], ["Ta", -4.17, -5.18, 0.03], ["Ta", -7.25, -10.3, -10.22], ["Ta", -8.3, -7.13, -10.12], ["Ta", -5.16, -2.07, 0.0], ["Ta", -6.25, -6.17, 1.28], ["Ta", -1.0, -2.09, -2.58], ["Ta", -0.97, -4.05, 0.06], ["Ta", -2.11, -1.0, 0.02], ["Ta", -5.21, -14.48, 0.0], ["Ta", -3.13, -3.16, -1.27], ["Ta", -13.39, -2.12, 2.54], ["Ta", -16.46, -7.12, -7.68], ["Ta", -17.57, -4.08, -7.67], ["Ta", -14.48, 0.98, 2.51], ["Ta", -10.28, 0.95, 0.01], ["Ta", -13.39, -4.09, -10.22], ["Ta", -14.55, -1.06, -10.28], ["Ta", -14.5, -11.43, 2.51], ["Ta", -7.17, -14.46, 2.5], ["Ta", -7.14, -4.09, -10.12], ["Ta", -11.37, -16.47, -7.6], ["Ta", -8.28, -11.39, 2.56], ["Ta", -9.3, -3.12, -11.5], ["Ta", -19.61, -14.54, -7.69], ["Ta", -16.46, -1.04, -7.74], ["Ta", -5.28, -16.42, -7.78], ["Ta", -20.69, -11.38, -7.73], ["Ta", -3.05, -3.05, -8.94]]}, "notes_on_the_results": {"doubts": ["The perfect crystal should give zero, but gives 15 µΩ·cm in PBEsol and 15 µΩ·cm in LDA, as the fit can take low transitions between a crystal's own bands for scattering. But these cells' spectrum in PBEsol is flat on average up to 0.3 eV, and each method's value is within 10% of what its lowest 0.05 eV gives with no fit, so the fit probably doesn't err so here.", "In the relaxation up to 15 of a cell's atoms on sites moved by over 0.6 Å, so many of its defects may have changed their form, and the name says only how they began."]}, "run_times": ["relaxations with the learned potential PET-MAD, and not DFT, 4 runs (210 atoms): 24 to 35 s each on 4 vCPUs (AMD EPYC, Intel Xeon).", "PBEsol relaxation, in VASP, 5 runs (210 atoms): 1,266 to 4,618 s each on 32 vCPUs (AMD EPYC, Intel Xeon).", "r²SCAN single point with optical matrix elements, in VASP, 6 runs (210 atoms): 1,966 to 4,823 s each on 32 vCPUs (AMD EPYC, Intel Xeon).", "PBEsol single point with optical matrix elements, in VASP, 6 runs (210 atoms): 1,029 to 2,627 s each on 32 vCPUs (AMD EPYC, Intel Xeon).", "LDA single point with optical matrix elements, in VASP, 6 runs (210 atoms): 1,041 to 3,080 s each on 32 vCPUs (AMD EPYC)."]}